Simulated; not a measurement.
{"formula": "Pr3CCl5", "space_group": "C2/c", "property": "effective masses", "method": {"name": "r²SCAN+rVV10 without spin–orbit coupling or phonons, as the bare bands' conductivity masses, averaged over each edge's carriers at 300 K", "program": "Our DFT code and BoltzTraP2 26.3.1"}, "notes": ["A carrier's mass is the harmonic mean over directions.", "The distance to the next band is the least at one k-point, among the states within 0.1 eV of the edge.", "A density-of-states mass gives the effective density of states at 300 K, and can lie under the conductivity mass where a band isn't parabolic.", "Real 4f levels, which are left out, can lie within the gap, and then take the place of a band edge.", "Spin–orbit coupling splits a degenerate valence top, and can make the holes' density-of-states mass lighter.", "Coordinates of k are in the reciprocal axes of the conventional cell.", "The remaining notes are on the crystal's structure and ground state.", "Pr is calculated as trivalent, with its 4f electrons held in the core, so their moment and levels are left out. Its PAW file is pslibrary's, regenerated with an added f projector that was set by agreement with VASP.", "The gap in r²SCAN+rVV10 is usually too narrow, but the 4f levels that are left out, above all Pr's and Tb's, can really lie inside a wide gap, and make the real one narrower still."], "caution": "Some of these results are doubtful; see the notes after them.", "values": {"electron_mass_mₑ": 3.9, "electron_masses_by_direction_mₑ": {"along b": 2.1, "at 14° from the normal to the ab plane": 4.9, "at 14° from a": 10}, "electron_density_of_states_mass_mₑ": 5.6, "effective_density_of_conduction_states_at_300_K_per_cm3": 3.4e+20, "conduction_bottom_at": "near k = (0, 0.65, 0)", "distance_to_the_next_conduction_band_eV": 0.0, "hole_mass_mₑ": 10, "hole_masses_by_direction_mₑ": {"at 17° from the normal to the ab plane": 9.2, "at 17° from a": 11, "along b": 11}, "hole_density_of_states_mass_mₑ": 8.2, "effective_density_of_valence_states_at_300_K_per_cm3": 5.9e+20, "valence_top_at": "Γ", "distance_to_the_next_valence_band_eV": 0.0}, "structure": {"cell": {"a": 13.902, "b": 8.658, "c": 15.754, "beta": 97.13}, "sites": [["Pr", "8f", 0.1266, 0.0896, 0.4365], ["Pr", "8f", 0.1412, 0.3553, 0.9531], ["Pr", "8f", 0.2149, 0.3748, 0.2045], ["C", "8f", 0.2302, 0.1181, 0.9291], ["Cl", "8f", 0.0197, 0.1363, 0.5821], ["Cl", "8f", 0.0225, 0.3786, 0.0999], ["Cl", "8f", 0.1257, 0.0904, 0.2539], ["Cl", "8f", 0.1312, 0.3488, 0.7625], ["Cl", "8f", 0.2397, 0.3604, 0.4044]], "relaxed_in": "r²SCAN+rVV10", "starting_structure": "a calculated one from the Materials Project"}, "ground_state": {"method": "r²SCAN+rVV10", "program": "our DFT code", "energy_above_hull_meV_per_atom": 15, "magnetic_order_without_4f_moments": "none"}, "notes_on_the_results": {"notes": ["Two bands meet at the valence top, to within 5 meV.", "The remaining notes are on the crystal's structure and ground state.", "Learned potentials relaxed some other structures of this formula and put them higher, and DFT didn't calculate them, so one may still be lower."], "on_the_method": {"known_error": "We have no test on bands as narrow as its electrons' and holes', whose masses depend strongly on the functional, and whose real carriers often hop as small polarons."}}, "run_times": {"this_property": ["Our DFT code, r²SCAN+rVV10 single point with band energies, 6 runs (36 atoms, 15 k-points): from 11 s (bands at 1 k-point) to 2.1 min (bands at 320 k-points) on 16 vCPUs (AMD EPYC), summing to 7.1 min.", "BoltzTraP2, band interpolation and Boltzmann transport (36 atoms, 13 bands, 405 irreducible k-points): 7 s on 4 vCPUs (AMD EPYC).", "Together these used 1.9 vCPU-hours."]}}